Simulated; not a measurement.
{"formula": "Cr2IrB2", "space_group": "Immm", "property": "Bader charges", "method": {"name": "r²SCAN, with Bader's analysis of the density", "program": "our DFT code", "known_error": "In our tests on over 100 crystals, our DFT code's and VASP's mean charges of an element differed by 0.01 e in the median, and by about 0.3 e at most, in perchlorates, where our DFT code's match a calculation with all the electrons."}, "notes": ["A Bader charge is not an oxidation state: in a salt it's usually smaller, and in an alloy it also counts how the atoms share the space.", "Our own script averages the atoms' charges, and gives any maximum of the density on a bond between two like atoms of a non-metal or metalloid to those atoms.", "Electrons between the atoms, as in an electride, count as an atom's unless the density has a maximum there.", "The values leave out spin–orbit coupling.", "The remaining notes are on the crystal's structure and ground state.", "r²SCAN puts the magnetic metals Cr, Fe and Co too low in energy beside many of their compounds, so one that has been made can seem unstable, most of all where that element is among its competing phases.", "r²SCAN can give a metal moments that are too large, or that the real one lacks, and can choose the wrong order.", "r²SCAN's large moments on Cr made several metals' volumes over 5% too large in our tests."], "values": {"mean_charges_e": {"Cr": 1.05, "Ir": -1.13, "B": -0.49}, "mean_basin_volumes_Å3": {"Cr": 9.4, "Ir": 17.3, "B": 8.4}}, "structure": {"cell": {"a": 3.355, "b": 4.532, "c": 6.952}, "sites": [["Cr", "4i", 0, 0, 0.2966], ["Ir", "2b", 0, 0.5, 0.5], ["B", "4g", 0, 0.3079, 0]], "relaxed_in": "r²SCAN", "starting_structure": "a guess, made by putting other elements into a known structure and scaling its cell"}, "ground_state": {"method": "r²SCAN", "program": "our DFT code", "energy_above_hull_meV_per_atom": 100, "magnetic_order": "antiferromagnetic"}, "notes_on_the_results": {"notes": ["The remaining notes are on the crystal's structure and ground state.", "Another structure of this formula, one from the Materials Project in space group Cmcm, lies 98 meV per atom below the crystal."]}, "run_times": {"this_property": ["Our DFT code, r²SCAN single point with Bader charges (10 atoms, 800 k-points, spin-polarised): 49 s on 16 vCPUs (Intel Xeon)."]}}